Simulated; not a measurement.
{"formula": "Hg2Co2O2(SO4)2·H2O", "space_group": "Pbcm", "property": "magnetic ordering temperature, exchange couplings and magnons", "method": {"name": "r²SCAN+U (U = 2.3 eV on Co) fit to collinear orders' energies, with a classical Monte Carlo", "program": "The DFT code and UppASD 6.0.2", "known_error": "On oxides and fluorides with a U it was mostly too low, and came within a quarter of the measured ordering temperature for 7 of 9 in our first test but only 1 of 11 in a second, where it gave 0.1 to 2 times the measured one, and it was far too high for a ferromagnetic iodide."}, "notes": ["The couplings are from the energies of collinear orders, with the relaxed crystal held. 15 runs were made, in cells of up to 152 atoms. The k-meshes have 8 to 12 points.", "The magnons are from linear spin-wave theory without anisotropy.", "The Curie–Weiss temperature is much rougher than an ordering temperature, and can have the wrong sign where couplings compete.", "A coupling's neighbours are the number of such pairs that an atom of its first site has, on average.", "With the same couplings, quantum spins S would have mean-field and Curie–Weiss temperatures (S + 1)/S times as large as these classical ones.", "With a U the couplings and magnons may still be too strong. Classical spins order too low, which can hide that in the temperature.", "The values leave out spin–orbit coupling.", "The remaining notes are on the crystal's structure and ground state.", "In our tests on oxides, the gap in r²SCAN with a U missed measured ones by 0.5 eV on average, and was about as often too wide as too narrow.", "r²SCAN+U can choose the wrong magnetic order, or give one to a crystal that really has none."], "caution": "Some of these results are doubtful; see the notes after them.", "values": {"neel_temperature_K": 8.6, "mean_field_temperature_K": 13, "curie_weiss_temperature_K": -12, "model_keeps_the_order": true, "magnon_bandwidth_meV": 2.5, "fastest_magnon_speed_km_per_s": 1.1, "slowest_magnon_speed_km_per_s": 0.75, "mean_spins_with_what_they_induce_μB": {"Co": 3.0}, "chief_couplings": [{"pair": "Co–Co", "distance_Å": 3.24, "neighbours": 1, "spins": "opposed", "J_meV": -0.89}, {"pair": "Co–Co", "distance_Å": 3.75, "neighbours": 1, "spins": "opposed", "J_meV": -0.97}, {"pair": "Co–Co", "distance_Å": 5.04, "neighbours": 1, "spins": "parallel", "J_meV": -0.09}, {"pair": "Co–Co", "distance_Å": 5.65, "neighbours": 2, "spins": "opposed", "J_meV": -0.56}, {"pair": "Co–Co", "distance_Å": 6.11, "neighbours": 2, "spins": "opposed", "J_meV": -0.15}, {"pair": "Co–Co", "distance_Å": 6.51, "neighbours": 2, "spins": "parallel", "J_meV": 0.03}, {"pair": "Co–Co", "distance_Å": 6.77, "neighbours": 2, "spins": "parallel", "J_meV": -0.06}, {"pair": "Co–Co", "distance_Å": 6.91, "neighbours": 2, "spins": "parallel", "J_meV": 0.12}]}, "structure": {"cell": {"a": 6.106, "b": 11.285, "c": 13.042}, "sites": [["Hg", "4d", 0.0267, 0.1726, 0.25], ["Hg", "4d", 0.2959, 0.9221, 0.25], ["Co", "8e", 0.4775, 0.6694, 0.1257], ["H", "8e", 0.1922, 0.6914, 0.5296], ["S", "8e", 0.2325, 0.0884, 0.578], ["O", "4c", 0.7046, 0.25, 0], ["O", "4d", 0.2827, 0.7378, 0.25], ["O", "4d", 0.3357, 0.1034, 0.25], ["O", "8e", 0.0077, 0.13, 0.5964], ["O", "8e", 0.253, 0.5336, 0.1192], ["O", "8e", 0.2871, 0.0914, 0.0323], ["O", "8e", 0.3871, 0.1649, 0.6364]], "relaxed_in": "r²SCAN+U (U = 2.3 eV on Co)", "starting_structure": "a measured one from the Crystallography Open Database"}, "ground_state": {"method": "r²SCAN+U", "program": "dft", "energy_above_hull_meV_per_atom": 0, "magnetic_order": "antiferromagnetic"}, "notes_on_the_results": {"notes": ["They are fitted to E = −Σ J e·e over pairs of unit vectors, so a positive J favours parallel spins. There are 9 couplings, out to 7.2 Å, which take in those of longer bonds. Of the couplings, 1 is too small to tell from none, and taken as none. The fit misses the energies by 0.05 meV per spin, where those energies span 3.3 meV per spin. So large a misfit could hide weak couplings that matter, so the results are rough.", "All of one atom's couplings add up to: Co +3.39 meV. In such a sum each counts as positive where it favours this order. In the model, parallel spins lie 3.3 meV per spin above this order, with the structure held.", "In the model this order is stable against every small turn, so no spiral, canting or other order lies lower."]}, "run_times": {"this_property": ["r²SCAN+U single point, 15 runs (spin-polarised): from 14 s (76 atoms, 12 k-points) to 82 s (152 atoms, 8 k-points) on 16 vCPUs, summing to 10 min.", "UppASD, classical Heisenberg Monte Carlo temperature scan with the model's ground state and spin waves (16 spins and 104 couplings per cell, supercells of some thousands of spins): 12 s on 16 vCPUs (Intel Xeon).", "Together these used 2.8 vCPU-hours."]}}